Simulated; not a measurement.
{"formula": "SrLaCuTe2S", "space_group": "Cmcm", "property": "electronic permittivity and Born charges", "method": {"name": "HSE06 perturbation theory, with the ions held, on the structure from r²SCAN+rVV10", "program": "dft", "known_error": "In our tests of HSE06 on 19 crystals without moments, the electronic permittivity was typically 2% from the measured one, and at worst 35% too low."}, "notes": ["The indices and the reflectance, at normal incidence, hold well below the gap and above the vibrations, and the polarisability is by Clausius and Mossotti's relation. A single permittivity is a mean over directions, and the single index and the reflectance follow from the mean electronic permittivity. The principal indices are listed lowest first, and the birefringence is their spread.", "Tensors have x along a and y in the plane of a and b, and a Born tensor is that of the atom at its site's listed position, with a row for each direction of the field.", "The structure's stability wasn't tested in HSE06.", "The values leave out spin–orbit coupling.", "The remaining notes are on the crystal's structure and ground state.", "r²SCAN+rVV10 puts Cu's and Ag's filled d levels too high, so such a compound's gap is typically 0.6 to 1.1 eV too narrow, and can close.", "With spin–orbit coupling a gap in r²SCAN+rVV10 is usually too narrow, so it needn't be nearer the real one than the gap without."], "caution": "Some of these results are doubtful; see the notes after them.", "structure": {"cell": {"a": 4.302, "b": 14.271, "c": 10.925}, "sites": [["Sr", "4c", 0, 0.2812, 0.25], ["La", "4a", 0, 0, 0], ["Cu", "4c", 0, 0.5253, 0.25], ["Te", "8f", 0, 0.3481, 0.5747], ["S", "4c", 0, 0.9353, 0.25]], "relaxed_in": "r²SCAN+rVV10", "starting_structure": "a calculated one from the Open Quantum Materials Database"}, "values": {"electronic_permittivity": 7.39, "refractive_index": 2.72, "principal_refractive_indices": [2.698, 2.714, 2.743], "birefringence": 0.045, "reflectance_below_the_gap": 0.214, "electronic_polarisability_Å3_per_formula_unit": 27.2, "electronic_permittivity_tensor": [[7.52, 0, 0], [0, 7.28, 0], [0, 0, 7.36]], "born_charges_e": [{"site": "Sr", "mean": 2.81, "tensor": [[2.46, 0, 0], [0, 3.24, 0], [0, 0, 2.73]]}, {"site": "La", "mean": 3.91, "tensor": [[4.41, 0, 0], [0, 2.99, 0.85], [0, 0.55, 4.33]]}, {"site": "Cu", "mean": 0.58, "tensor": [[0.77, 0, 0], [0, 0.57, 0], [0, 0, 0.4]]}, {"site": "Te", "mean": -2.29, "tensor": [[-2.59, 0, 0], [0, -2.3, 0.31], [0, 0.61, -1.99]]}, {"site": "S", "mean": -2.71, "tensor": [[-2.46, 0, 0], [0, -2.2, 0], [0, 0, -3.48]]}]}, "ground_state": {"method": "r²SCAN+rVV10", "program": "dft", "energy_above_hull_meV_per_atom": 84, "magnetic_order": "none"}, "notes_on_the_results": {"notes": ["Those differ slightly, which adds to the error of any difference between the runs, and can by itself fail a check.", "The field's k-mesh was a little too coarse. So HSE06's response is corrected by two thirds of the change that r²SCAN shows from that mesh to a converged one, since HSE06's electronic permittivity changed by about that share in our tests. Uncorrected, the mean electronic permittivity is 7.17.", "Where the gap without exact exchange is narrow or closed, as it is here, HSE06's electronic permittivity can be far off."]}, "run_times": {"this_property": ["HSE06 single point (12 atoms, 24 k-points): 21 s on 16 vCPUs (Intel Xeon).", "HSE06 DFPT permittivity and Born charges with their ground state (12 atoms, 24 k-points): 19 min on 32 vCPUs (Intel Xeon).", "r²SCAN DFPT permittivity and Born charges with their ground state (12 atoms, 24 k-points): 86 s on 16 vCPUs (Intel Xeon).", "r²SCAN DFPT permittivity and Born charges with their ground state (12 atoms, 80 k-points, further k-points of its own for the field's response): 72 s on 16 vCPUs (AMD EPYC).", "Together these used 11 vCPU-hours."]}}